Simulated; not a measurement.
{"formula": "ThHTeI", "space_group": "R3m", "property": "one free layer's structure and bands, and the energy to peel it off the crystal", "method": {"name": "r²SCAN+rVV10", "program": "dft", "known_error": "In our tests its exfoliation energies lay within the wide scatter of measurements for three crystals and 35% under the one measurement for a fourth, the gaps of 11 monolayers were on average a fifth narrower than tunnelling spectra give on a substrate (which itself narrows them), and the ionisation energies of three dichalcogenides were within 0.15 eV of the usual values on a substrate, so that with the narrow gaps their affinities came out 0.4 to 0.6 eV too large, while wide-gap BN's ionisation energy was 1.5 eV too small."}, "notes": ["A layer's two faces differ, and the crystal's layers all point one way, so the free layer's energy includes that of the field across it, which the crystal lacks.", "The layer is polar, so its ionisation energies and affinities are for its lower face and then its upper one, by the heights in its structure.", "The shortest contact between the crystal's layers is Te–I.", "The layer was relaxed with about 14 Å of vacuum between its images, keeping its symmetry, and wasn't tested for distortions or unstable vibrations. Its cell is converged to about 0.3% by its stress, with any steps made between relaxations in fixed cells.", "The space group and the ground state are the bulk crystal's, as are the sizes of the errors in the later notes, though their warnings about the method hold for the layer too.", "The remaining notes are on the crystal's structure and ground state.", "The gap in r²SCAN+rVV10 is typically 20 to 30% too narrow, by our tests.", "With spin–orbit coupling a gap in r²SCAN+rVV10 is usually too narrow, so it needn't be nearer the real one than the gap without."], "caution": "Some of these results are doubtful; see the notes after them.", "values": {"exfoliation_energy_meV_per_Å2": 18.8, "exfoliation_energy_meV_per_atom": 70, "layer_band_gap_eV": 2.2, "layer_gap_is_direct": false, "layer_least_direct_gap_eV": 2.39, "layer_valence_top_at": "a point 0.3 of the way from Γ to K", "layer_conduction_bottom_at": "Γ", "layer_ionisation_energy_eV": [5.18, 6.33], "layer_electron_affinity_eV": [2.97, 4.12], "layer_step_in_vacuum_level_eV": 1.15, "layer_magnetic_order": "none", "layer_thickness_between_outermost_nuclei_Å": 4.22, "layer_strain_when_freed_percent": 0.0, "layer_spacing_in_the_crystal_Å": 7.56, "shortest_contact_between_layers_Å": 4.12}, "structure": {"free_layer": {"layer_group_in_its_standard_setting": "p3m1", "cell": {"a": 4.163, "b": 4.163, "gamma": 120.0}, "columns": ["element", "x", "y", "height_Å"], "atoms": [["Th", 0.3333, 0.6667, 0.145], ["H", 0.6667, 0.3333, -0.001], ["Te", 0.0, 0.0, 2.111], ["I", 0.0, 0.0, -2.111]], "relaxed_in": "r²SCAN+rVV10"}, "bulk_crystal": {"cell": {"a": 4.163, "c": 22.671}, "sites": [["Th", "3a", 0, 0, 0], ["H", "3a", 0, 0, 0.3278], ["Te", "3a", 0, 0, 0.754], ["I", "3a", 0, 0, 0.5684]], "relaxed_in": "r²SCAN+rVV10", "starting_structure": "a calculated one from the Alexandria database"}}, "ground_state": {"method": "r²SCAN+rVV10", "program": "dft", "energy_above_hull_meV_per_atom": 0, "magnetic_order": "none"}, "notes_on_the_results": {"notes": ["Where the edges lie is less sure than the gap, since other valleys may come close.", "The layer's gap in HSE06 isn't given, since that is set up only for a layer with a gap of its own whose two faces' vacuum levels differ by under 0.5 eV.", "In the DFT code's r²SCAN+rVV10, with no dipole correction, the layer's gap is 2.02 eV with spin–orbit coupling and 2.22 eV without. Without the dipole correction, the field of the layer's images can move both these results, so neither can be set against the 2.20 eV that it has with that correction.", "The gap with spin–orbit coupling isn't given as a value, since its run lacks a dipole correction.", "The layer's values leave out spin–orbit coupling, which can narrow a gap by several tenths of an eV, and move its edges, where they have Th, Te or I states."]}, "run_times": {"this_property": ["r²SCAN+rVV10 single point, 7 runs (4 atoms): from 6 s (36 k-points, cell with vacuum) to 10 s (144 k-points) on 4 vCPUs (AMD EPYC), summing to 52 s.", "r²SCAN+rVV10 relaxation in a fixed cell, 3 runs (4 atoms): from 8 s (144 k-points, 4 steps) to 13 s (36 k-points, cell with vacuum, 5 steps) on 4 vCPUs (AMD EPYC), summing to 33 s.", "r²SCAN+rVV10 single point with band energies, 8 runs (4 atoms, 36 k-points, cell with vacuum): from 8 s (bands at 19 k-points) to 10 s (bands at 31 k-points) on 4 vCPUs (AMD EPYC), summing to 73 s.", "r²SCAN+rVV10+SOC single point with band energies (4 atoms, 36 k-points, bands at 12 k-points, cell with vacuum): 12 s on 4 vCPUs (AMD EPYC).", "r²SCAN+rVV10+SOC single point with band energies (4 atoms, 36 k-points, with a search for the band edges over many further k-points, cell with vacuum): 11 s on 16 vCPUs (AMD EPYC).", "Together these used 14 vCPU-minutes."]}}